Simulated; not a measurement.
{"material": "amorphous Ge₂₂Se₅₅Te₂₃", "nominal_atomic_percent": {"Ge": 22.0, "Se": 55.0, "Te": 23.0}, "how_its_cells_were_made": "A learned potential (a NEP) cooled 6 melts of about 100 atoms (starting temperature 1200 K) at 0.7 K/ps, under 0.3 GPa, and another, PET-MAD, annealed them. VASP, in r²SCAN+rVV10 without spin, then relaxed each glass's atoms and volume at 0 K. The melts were cooled under a load, which was chosen to bring six trial glasses near their measured densities. So fast a quench leaves more disorder than a real glass has, and the composition may really crystallise or unmix.", "cell": "Number 3 of 6. One cell's values scatter about the glass's.", "atoms_in_the_cell": {"Ge": 22, "Se": 55, "Te": 23}, "structure": {"method": "A learned potential's quench, last relaxed in r²SCAN+rVV10 by our DFT code.", "cubic_cell_side_angstrom": 14.784, "positions_angstrom": {"Ge": [[2.41, 7.33, 11.56], [3.93, 4.23, 12.57], [7.92, 10.44, 5.77], [0.12, 7.98, 14.13], [8.8, 12.86, 11.83], [4.96, 10.91, 0.65], [12.64, 5.26, 14.58], [0.67, 5.44, 1.91], [5.41, 1.51, 5.06], [9.63, 11.15, 9.0], [8.61, 5.21, 3.57], [9.68, 5.82, 0.07], [14.42, 14.48, 5.91], [11.94, 14.41, 12.44], [9.13, 5.88, 11.18], [0.61, 14.06, 12.03], [6.42, 3.06, 10.27], [5.75, 6.46, 10.49], [2.44, 3.38, 3.58], [13.38, 2.23, 7.16], [2.49, 13.01, 14.26], [4.61, 14.25, 2.11]], "Se": [[14.77, 7.68, 1.73], [7.63, 11.83, 10.02], [5.52, 8.29, 3.44], [0.2, 3.55, 8.25], [11.32, 13.3, 14.47], [10.28, 11.14, 12.64], [10.78, 3.91, 13.93], [1.9, 13.85, 6.38], [11.29, 5.36, 10.38], [12.97, 1.61, 13.09], [2.51, 7.88, 13.86], [1.73, 1.53, 2.18], [2.6, 11.2, 0.97], [7.04, 1.0, 9.23], [0.64, 4.83, 4.23], [6.55, 4.77, 4.69], [7.85, 7.34, 9.81], [14.07, 1.82, 4.91], [2.52, 14.43, 3.31], [0.45, 14.21, 14.42], [2.08, 4.99, 11.27], [13.63, 6.46, 12.8], [13.46, 0.04, 8.06], [3.33, 3.27, 14.65], [1.29, 1.24, 10.91], [13.44, 13.02, 11.2], [4.17, 14.67, 14.63], [4.16, 8.19, 10.19], [5.67, 5.83, 12.8], [2.55, 12.66, 11.91], [9.59, 7.12, 4.67], [3.45, 2.8, 5.61], [8.47, 3.57, 11.35], [10.69, 12.99, 7.88], [8.52, 12.56, 4.91], [5.56, 11.03, 13.22], [13.87, 10.11, 13.88], [8.71, 13.76, 6.93], [5.58, 8.65, 1.09], [8.91, 7.24, 13.12], [5.37, 4.7, 8.92], [4.78, 2.17, 11.72], [11.5, 6.75, 1.26], [5.37, 14.19, 6.16], [10.06, 14.74, 11.05], [10.4, 3.66, 3.7], [0.57, 8.58, 10.75], [5.86, 1.45, 2.71], [7.74, 5.49, 1.39], [14.23, 3.77, 0.77], [11.08, 10.13, 10.62], [11.15, 3.01, 7.39], [9.49, 9.46, 7.31], [5.89, 12.28, 2.43], [13.55, 12.81, 4.45]], "Te": [[13.91, 2.61, 10.64], [11.8, 0.53, 1.29], [11.49, 4.87, 5.72], [11.38, 13.82, 3.63], [12.11, 7.23, 8.71], [8.08, 1.39, 14.21], [1.22, 9.96, 7.11], [4.69, 0.31, 8.42], [7.0, 13.59, 13.54], [14.7, 6.58, 9.13], [2.91, 7.75, 3.63], [9.02, 1.03, 1.93], [7.3, 2.84, 6.18], [5.85, 7.63, 6.66], [14.03, 11.03, 1.45], [1.43, 12.34, 8.37], [11.86, 10.1, 2.89], [13.22, 9.86, 6.95], [13.01, 8.37, 4.68], [8.36, 9.09, 3.54], [3.35, 5.2, 1.65], [5.63, 10.4, 7.0], [3.3, 6.88, 6.24]]}}, "density": {"method": "The volume that VASP's r²SCAN+rVV10 gave after the learned potential's quench.", "known_error": "It was about 4% under the measured density in 32 chalcogenide glasses and films.", "g_per_cm3": 4.56}, "thermal_conductivity": {"method": "Calculated by the harmonic theory of Allen and Feldman, in r²SCAN+rVV10 without spin, by our plane-wave PAW DFT code. That relaxed the cell's atoms again at its volume, to 0.003 eV/Å, and found its force constants by perturbation theory, at 300 eV and Γ. They were interpolated to 4×4×4 wavevectors, with the long-ranged forces of the Born charges. A mode's diffusivity sums its couplings to the others by the heat flux, and we gave that sum's delta function a Gaussian's standard deviation of 0.35 meV, which is four spacings of the lower half of the modes. The modes have Bose–Einstein statistics, and the structure is frozen at every temperature. Anharmonicity, the long free paths of sound waves, any electrons' heat and a film's interfaces are left out.", "known_error": "It usually reads low, and it failed its check on changes. For about 35 chalcogenide glasses and films at room temperature, it gave a median of about 0.75 of the measured value, and 0.6 to 1.15 for eight in ten. Most bulk selenides read about 0.7, as did Ge₂Sb₂Te₅, the best-measured film, while one laboratory's films and two Te-rich glasses mostly read high. It followed the changes among bulk Ge–Ga–Se glasses, but among like tellurides it did worse than assuming none. Other temperatures are unchecked, and many such glasses soften or crystallise below 600 K.", "cautions": ["Some of these results are doubtful; see the notes after them."], "at_300_k_w_per_m_k": 0.132, "along_x_y_and_z_at_300_k_w_per_m_k": [0.146, 0.104, 0.145], "by_temperature_w_per_m_k": {"100 K": 0.121, "150 K": 0.127, "200 K": 0.13, "250 K": 0.131, "300 K": 0.132, "400 K": 0.133, "500 K": 0.133, "600 K": 0.133}, "notes_on_the_results": {"cautions": ["In this cell, some interpolated modes away from Γ are imaginary, and are left out."]}}, "dielectric_response": {"method": "Perturbation theory in r²SCAN+rVV10 by our DFT code, on one shifted k-point, with the ions' part from the harmonic modes at Γ. One soft mode can dominate that part in a cell.", "known_error": "These weren't checked against measurements, and defect levels in a quenched cell's gap can inflate them. In 99 chalcogenide cells the electronic constant was a median 6% above that of a method in VASP, and the static one 9%.", "electronic_dielectric_constant": 8.24, "static_dielectric_constant": 13.0, "mean_born_charges_e": {"Ge": 2.47, "Se": -1.12, "Te": 0.32}}, "run_times": ["r²SCAN+rVV10 relaxation, perturbation theory with a field and Allen–Feldman sums in our DFT code (100 atoms): 1,288 s on 16 vCPUs (AMD EPYC)."]}